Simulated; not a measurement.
{"formula": "NbV8W3", "space_group": "P3m1", "property": "plasma frequency and Fermi velocity", "method": {"name": "r²SCAN", "program": "Our DFT code and BoltzTraP2 26.3.1", "known_error": "In our tests on 28 metals, its plasma frequencies missed the measured ones by 13% in the median and were mostly too high, most of all in the magnets Fe and FeSn, at 1.7 and 2.6 times the measured."}, "notes": ["BoltzTraP2 interpolated the bands from 147 irreducible k-points. The sums over the Fermi surface are at 300 K, without spin–orbit coupling. The plasma frequency is Drude's, unscreened. All electrons are taken to have one mean free path λ, which isn't calculated. Correlations that make electrons heavier are left out."], "structure": {"cell": {"a": 4.959, "c": 8.074}, "sites": [["Nb", "1a", 0, 0, 0], ["V", "1b", "1/3", "2/3", 0.0613], ["V", "1b", "1/3", "2/3", 0.5605], ["V", "3d", 0.1641, 0.8359, 0.3139], ["V", "3d", 0.5027, 0.4973, 0.8082], ["W", "1a", 0, 0, 0.62], ["W", "1c", "2/3", "1/3", 0.1241], ["W", "1c", "2/3", "1/3", 0.5002]], "relaxed_in": "r²SCAN", "starting_structure": "a calculated one from the Alexandria database"}, "values": {"plasma_frequency_eV": 3.26, "rms_fermi_velocity_1e5_m_per_s": 3.23, "resistivity_times_mean_free_path_1e-16_ohm_m2": 15.9, "lowest_plasma_frequency_eV": 2.77, "highest_plasma_frequency_eV": 3.47, "resistivity_times_mean_free_path_along_best_axis_1e-16_ohm_m2": 14.6, "resistivity_times_mean_free_path_along_worst_axis_1e-16_ohm_m2": 19.5}, "ground_state": {"method": "r²SCAN", "program": "our DFT code", "energy_above_hull_meV_per_atom": 25, "magnetic_order": "none"}, "repeats": [{"of": "a sum over the Fermi surface", "report": ["Fermi surface at 300 K, on the structure that our DFT code relaxed, by BoltzTraP2 on VASP's bands in r²SCAN without spin–orbit coupling.", "The plasma frequency is 3.47 eV in the ab plane and 2.77 along c, with a root mean square of 3.26. The root-mean-square velocity is 3.23 × 10⁵ m/s. On its own k-mesh and at 300 K, this sum has 0.56 states per eV and atom at the Fermi level.", "With one mean free path for all electrons, the resistivity times that path is 14.6 × 10⁻¹⁶ Ω m² in the ab plane and 19.4 along c, with a harmonic mean of 15.9.", "Each run chooses its own uniform k-mesh, which here has 1,352 points, so part of any difference from another run may be the mesh's."], "run_times": {"this_calculation": ["BoltzTraP2, band interpolation and Boltzmann transport, 2 runs (12 atoms, 8 bands): 4 s (54 irreducible k-points) and 4 s (147 irreducible k-points) on 4 vCPUs (AMD EPYC)."]}}], "notes_on_the_results": {"notes": ["The plasma frequency is 3.47 eV in the ab plane and 2.77 along c, with a root mean square of 3.26. On their own k-mesh, these sums have 0.56 states per eV and atom at the Fermi level.", "The resistivity times λ is 14.6 × 10⁻¹⁶ Ω m² in the ab plane and 19.5 along c, with a harmonic mean of 15.9."]}, "run_times": {"this_property": ["Our DFT code, r²SCAN single point with band energies (12 atoms, 320 k-points, bands at 54 k-points): 33 s on 4 vCPUs (AMD EPYC).", "Our DFT code, r²SCAN single point with band energies, 2 runs (12 atoms, 320 k-points): 19 s (bands at 147 k-points) and 38 s (bands at 320 k-points) on 16 vCPUs (AMD EPYC).", "BoltzTraP2, band interpolation and Boltzmann transport, 2 runs (12 atoms, 8 bands): 4 s (54 irreducible k-points) and 4 s (147 irreducible k-points) on 4 vCPUs (AMD EPYC).", "Together these used 18 vCPU-minutes."]}}